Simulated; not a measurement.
{"formula": "Ge4TeSe3", "space_group": "R3m", "property": "point defect", "of": {"defect": "As on Ge's site", "site": ["Ge", "9b", 0.1599, 0.8401, 0.3338]}, "method": {"name": "r²SCAN+rVV10 supercell at one k-point, searched from several starting structures in PBEsol, corrected for its size, and set against HSE06's band edges", "program": "VASP 6.6.1, with our DFT code for the band edges and the permittivity, and pydefect 0.10.1 for the correction", "known_error": "Twenty donors' levels were 0.15 eV from measured ones on average, but the seven deeper than 0.1 eV were 0.4 off and the worst 1.4; formation energies were 0.5 eV off for Schottky and Frenkel pairs, nearly all in halides, and a like calculation of neutral oxygen vacancies was 0.8 eV off."}, "notes": ["Only the nearest neighbours are listed, so longer bonds may be left out. An element's sites are numbered in the order in which the structure lists them.", "The remaining notes are on the crystal's structure and ground state.", "The ground state's two gaps alone don't show whether spin–orbit coupling has inverted the bands.", "With spin–orbit coupling a gap in r²SCAN+rVV10 is usually too narrow, unless the bands are inverted, so it needn't be nearer the real one than the gap without."], "caution": "Some of these results are doubtful; see the notes after them.", "structure": {"cell": {"a": 7.955, "c": 10.702}, "sites": [["Ge", "3a", 0, 0, 0], ["Ge", "9b", 0.1599, 0.8401, 0.3338], ["Te", "3a", 0, 0, 0.5296], ["Se", "9b", 0.1672, 0.8328, 0.8763]], "relaxed_in": "r²SCAN+rVV10", "starting_structure": "an ordered model of a disordered alloy, made by putting other elements into a structure from the Materials Project or the Crystallography Open Database and relaxing it with the learned potential PET-OMat"}, "values": {"stable_charges": null, "transition_levels": null, "formation_energy_with_fermi_level_at_valence_band_top_eV": null, "formation_energy_with_fermi_level_in_mid_gap_eV": null}, "ground_state": {"method": "r²SCAN+rVV10", "program": "our DFT code", "energy_above_hull_meV_per_atom": 65, "magnetic_order": "none"}, "notes_on_the_results": {"notes": ["Charges from +1 to −3 were calculated, in a supercell of 48 atoms whose images lie 9.9 Å apart. There, at one mean-value k-point, away from Γ, VASP relaxed 45 defect structures with PBEsol, and then, with r²SCAN+rVV10, the best at each charge that the defect held. A relaxation stops, often at its first step in the second functional, once it is predicted to gain under 4 meV more in the first or 8 meV in the second, and that gain is counted. One that runs out of steps may have up to 50 meV left. The size correction (after Kumagai and Oba) uses a static permittivity of 30 to 68 by axis, from our DFT code's perturbation theory with r²SCAN. That functional gives this crystal a direct gap of only 0.25 eV, so the permittivity is a rough one, from a coarse k-mesh that avoids the points of high symmetry. Each of two sites of Ge had its own search through the charges. The numbers here are for the site Ge2, on which the defect costs least in PBEsol at a charge of +1.", "The band edges are HSE06's, by our DFT code, 0.4 eV apart. Aligned by the mean electrostatic potential, HSE06's valence-band top lies 0.03 eV below r²SCAN+rVV10's, and its conduction-band bottom 0.11 eV above r²SCAN+rVV10's, whose gap is 0.22 eV with the supercell's settings. These values leave out spin–orbit coupling, which narrows the ground state's gap by 0.11 eV. Unless it is said below, a deep level stays put while those edges move, so its depth changes by that edge's shift.", "The defect's levels aren't settled, since at a charge of −3 the whole cell rearranged.", "The study goes on without counting those runs of the defect, so none of the numbers below is settled. That leaves no calculated state at a charge of −3, though one there may be stable. It may lie far lower, so any formation energy below may be far too high, and any charge beyond those that were calculated is a guess. As the Fermi level rises through the gap, the defect's charge goes from +1 to −1. (+1/−1) lies 0.08 eV above the valence-band top and 0.28 eV below the conduction-band bottom. It takes more than one electron at once, but there the charge 0 lies 0.08 eV higher by a hydrogen-like estimate, so near that a negative U isn't shown.", "At a charge of +1, it has 2 Se at 2.50 to 2.57 Å and 2 Te at 2.69 to 3.13 Å, where Ge had 2 Se at 2.61 Å and 2 Te at 2.81 to 3.04 Å. At a charge of −1, it has 1 Se at 2.49 Å, 1 Ge at 2.52 Å and 1 Te at 2.74 Å, where Ge had 2 Se at 2.61 Å and 2 Te at 2.81 to 3.04 Å, and lies 1.4 Å off the site, and 2 Ge atoms have moved 0.8 to 1.0 Å off their sites.", "Formation energy, not settled: 0.50 eV with the Fermi level in mid-gap (0.52 eV at the valence-band top and 0.32 eV at the conduction-band bottom), under the conditions of growth that favour the defect most, with chemical potentials, counted from the elements at 0 K, of −0.13 eV for As and −0.07 eV for Ge, in equilibrium with solid GeTe from Alexandria, solid GeSe₂ from the Materials Project and solid GeAsSe from the Materials Project. These energies put the crystal 65 meV per atom above its competing phases of other formulas, so it is taken as level with them, which narrows the chemical potentials' range or fixes them.", "At a charge of +1 and −3 at least one starting structure didn't settle, or rearranged the whole cell, and is left out.", "The levels on the other site are only for information, and are from r²SCAN+rVV10's energies, counted from HSE06's valence-band top. On Ge1 it costs 0.10 eV more in mid-gap, and has (+1/−1) at 0.06 eV, though that isn't settled. On Ge1 the levels aren't settled, since at a charge of −1, −2 and −3 the whole cell rearranged. Started from the same rearrangement, the perfect supercell gains nothing that matters in PBEsol, so the rearrangement is the defect's own, and reaches too far for this cell. So a lower state on another site may have been missed.", "These further numbers aren't settled. A state at a charge of −3 isn't counted, since the whole cell rearranged. If it is counted, then by r²SCAN+rVV10's own states, at +1, 0, −1 and −3, the charge is −3 throughout the gap. The formation energy in mid-gap is then −0.12 eV, under the conditions of growth that favour the defect most.", "The remaining notes are on the crystal's structure and ground state.", "In r²SCAN+rVV10, a gap as narrow as this crystal's is often half the real one, or less."]}, "run_times": {"this_property": ["Our DFT code, r²SCAN single point, 2 runs (8 atoms): 5 s (54 k-points) and 8 s (200 k-points) on 4 vCPUs (AMD EPYC).", "Our DFT code, r²SCAN single point with band energies, 5 runs (8 atoms): from 7 s (112 k-points, bands at 27 k-points) to 14 s (112 k-points, bands at 101 k-points) on 4 vCPUs (AMD EPYC), summing to 44 s.", "Our DFT code, HSE06 single point with band energies, 3 runs (8 atoms, 108 k-points, bands at 3 k-points): 64 to 75 s each on 16 vCPUs (AMD EPYC), summing to 3.5 min.", "Our DFT code, r²SCAN DFPT permittivity and Born charges with their ground state (8 atoms, 50 k-points): 2.8 min on 4 vCPUs (AMD EPYC).", "Our DFT code, r²SCAN DFPT Γ-point phonons with their ground state (8 atoms, 50 k-points): 23 s on 16 vCPUs (AMD EPYC).", "pydefect, finite-size charge corrections, 46 runs: 2 to 3 s each on 4 vCPUs, summing to 1.7 min.", "Its runs, timed or not, include those on the perfect crystal, and any on an element, but not those behind its hull of competing phases."]}}